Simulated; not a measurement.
{"formula": "Bi2NiAlO6", "space_group": "R3", "property": "phonon spectrum", "method": {"name": "harmonic phonons by finite displacements in r²SCAN+U", "program": "The DFT code for the forces and phonopy 4.13 for the interpolation, with our own scripts for the force constants and sums", "known_error": "In our tests of r²SCAN on magnetic insulators, mostly with a U, the highest optical frequency at Γ, without any longitudinal shift, was typically 1% from the measured one and at worst 35% (17 crystals), and the entropy, which lacks the spins' part, up to 22% too low (4)."}, "notes": ["The force constants are from frozen waves at 8 distinct wavevectors, on a superlattice that is at least 10 Å across.", "Its magnetic state has less symmetry than its space group, as has any distortion that comes with it, which can split modes, and where it makes two kinds of one named point, the softer is listed.", "The sums over the modes are given whether or not the crystal survives to each temperature, and leave out anharmonicity, thermal expansion and the spins' part.", "An instability between the calculated wavevectors could be missed, as could a weak one to a uniform strain.", "The Debye temperature is that of a Debye spectrum with the same mean frequency, and can lie far from the usual one, which rests on the sound waves.", "The dispersion's lines are in the reciprocal axes of the conventional cell, and run from Γ up to the wave that doubles the primitive cell. A point with * is interpolated, which is least sure for the lowest branches, and can make a real mode imaginary. The moments make some equivalent directions unlike. Each line is only one of those, and its indices don't say which. Without the LO–TO splitting, its longitudinal modes may be too low at ζ = 0, and any interpolated point is less sure.", "Wavevectors q are in the reciprocal axes of the conventional cell.", "The vibrations are calculated without spin–orbit coupling, which can shift them with such heavy atoms.", "The remaining notes are on the crystal's structure and ground state.", "In our tests on oxides of divalent Mn or Ni, the gap in r²SCAN with a U was mostly too narrow, by up to 1.8 eV.", "r²SCAN+U can choose the wrong magnetic order, or give one to a crystal that really has none."], "caution": "Some of these results are doubtful; see the notes after them.", "structure": {"cell": {"a": 5.437, "c": 13.772}, "sites": [["Bi", "3a", 0, 0, 0], ["Bi", "3a", 0, 0, 0.5083], ["Al", "3a", 0, 0, 0.2238], ["Ni", "3a", 0, 0, 0.7253], ["O", "9b", 0.0991, 0.3367, 0.2909], ["O", "9b", 0.0914, 0.7271, 0.797]], "relaxed_in": "r²SCAN+U (U = 2.4 eV on Ni)", "starting_structure": "a guess, made by putting other elements into a known structure and scaling its cell"}, "values": {"has_imaginary_modes": false, "highest_frequency_cm-1": 645, "optical_frequencies_at_gamma_cm-1": [101, 102, 121, 172, 173, 179, 257, 260, 273, 292, 292, 294, 329, 346, 348, 366, 369, 422, 424, 424, 452, 454, 482, 530, 556, 557, 644], "frequencies_at_zone_boundary_cm-1": {"q = (1/2, 0, 1/2)": [66, 76, 82, 87, 101, 110, 180, 199, 214, 227, 236, 258, 294, 300, 307, 320, 358, 370, 379, 392, 412, 414, 452, 478, 489, 510, 521, 554, 605, 624], "q = (0, 1/2, 1)": [66, 72, 77, 88, 107, 129, 175, 192, 198, 215, 247, 269, 285, 307, 315, 336, 345, 359, 383, 390, 411, 420, 470, 483, 502, 520, 528, 561, 580, 620], "q = (0, 0, 3/2)": [74, 74, 90, 91, 100, 109, 186, 188, 225, 251, 252, 273, 277, 282, 312, 339, 341, 345, 395, 398, 423, 424, 471, 473, 482, 515, 540, 541, 572, 637]}, "dispersion_cm-1": {"(ζ, 0, 0)": {"ζ = 0": [0, 0, 0, 101, 102, 121, 172, 173, 179, 257, 260, 273, 292, 292, 294, 329, 346, 348, 366, 369, 422, 424, 424, 452, 454, 482, 530, 556, 557, 644], "ζ = 3/4*": [70, 72, 90, 92, 103, 113, 184, 189, 219, 245, 247, 266, 278, 290, 311, 326, 351, 361, 383, 395, 417, 425, 457, 469, 495, 514, 536, 550, 575, 635], "ζ = 3/2": [67, 72, 77, 88, 108, 130, 178, 192, 198, 214, 247, 269, 285, 304, 316, 336, 347, 358, 385, 391, 410, 424, 471, 484, 498, 523, 528, 562, 580, 618]}, "(ζ, ζ, 0)": {"ζ = 0": [0, 0, 0, 101, 102, 121, 172, 173, 179, 257, 260, 273, 292, 292, 294, 329, 346, 348, 366, 369, 422, 424, 424, 452, 454, 482, 530, 556, 557, 644], "ζ = 1/3*": [73, 77, 85, 92, 108, 113, 196, 204, 214, 223, 238, 262, 276, 301, 317, 332, 352, 362, 383, 394, 406, 418, 461, 467, 509, 516, 522, 564, 600, 619], "ζ = 1/2": [66, 72, 77, 87, 107, 130, 177, 192, 199, 214, 246, 269, 284, 306, 316, 334, 346, 359, 384, 390, 412, 420, 470, 481, 499, 519, 532, 561, 580, 619]}, "(0, 0, ζ)": {"ζ = 0": [0, 0, 0, 101, 102, 121, 172, 173, 179, 257, 260, 273, 292, 292, 294, 329, 346, 348, 366, 369, 422, 424, 424, 452, 454, 482, 530, 556, 557, 644], "ζ = 3/4*": [47, 52, 66, 96, 102, 115, 171, 184, 210, 251, 260, 283, 285, 289, 302, 328, 341, 351, 382, 386, 416, 430, 441, 462, 464, 502, 546, 547, 553, 644], "ζ = 3/2": [74, 74, 90, 91, 100, 109, 186, 188, 225, 251, 252, 273, 277, 282, 312, 339, 341, 345, 395, 398, 423, 424, 471, 473, 482, 515, 540, 541, 572, 637]}}, "density_of_states": {"bin_width_cm-1": 40, "percent_of_modes": [0, 7, 12, 1, 6, 7, 7, 9, 8, 9, 7, 7, 6, 6, 4, 3, 0]}, "mean_frequency_cm-1": 320, "mean_frequency_by_element_cm-1": {"Bi": 108, "Ni": 225, "Al": 386, "O": 396}, "debye_temperature_of_the_mean_frequency_K": 615, "widest_gap_cm-1": 38, "branch_groups": [{"branches": 6, "range_cm-1": [0, 130], "kinetic_energy_percent": {"Bi": 88}}, {"branches": 23, "range_cm-1": [168, 606], "kinetic_energy_percent": {"O": 72, "Al": 12, "Ni": 12}}, {"branches": 1, "range_cm-1": [617, 645], "kinetic_energy_percent": {"O": 95}}], "zero_point_energy_meV_per_atom": 59.6, "vibrational_free_energy_meV_per_atom": {"50 K": 59, "100 K": 57, "200 K": 47, "298 K": 29, "600 K": -64, "1000 K": -244}, "vibrational_entropy_J_per_K_mol_atoms": {"50 K": 1.8, "100 K": 5.7, "200 K": 14.1, "298 K": 21.3, "600 K": 36.7, "1000 K": 49.0}, "isochoric_heat_capacity_J_per_K_mol_atoms": {"50 K": 3.5, "100 K": 8.3, "200 K": 16.1, "298 K": 20.0, "600 K": 23.5, "1000 K": 24.4}, "isochoric_specific_heat_at_298_K_J_per_g_K": 0.333, "mean_on_site_force_constant_N_per_m": {"Bi": 196, "Ni": 194, "Al": 259, "O": 164}, "rms_displacement_along_one_axis_at_298_K_Å": {"Bi": 0.071, "Ni": 0.067, "Al": 0.066, "O": 0.08}, "rms_displacement_along_one_axis_at_0_K_Å": {"Bi": 0.03, "Ni": 0.038, "Al": 0.044, "O": 0.056}, "rms_displacement_by_axis_at_298_K_Å": {"Bi": {"c": 0.072, "perpendicular to c": 0.071}, "Ni": {"c": 0.07, "perpendicular to c": 0.066}, "Al": {"c": 0.071, "perpendicular to c": 0.064}, "O": {"c": 0.083, "perpendicular to c": 0.079}}}, "ground_state": {"method": "r²SCAN+U", "program": "dft", "energy_above_hull_meV_per_atom": 89, "magnetic_order": "antiferromagnetic", "kind_of_order_is_decided_in_this_method": false}, "notes_on_the_results": {"notes": ["No Born charges could be had, so the LO–TO splitting is left out near Γ, and the top of each band of modes may be too low. So may the highest frequency, and any gap between the bands may be too wide or not be real.", "The zone's boundary is listed only where a wave doubles the cell. The softest mode there has 74% of its kinetic energy on Bi and 18% on O. O moves furthest.", "The forces are those of its calculated antiferromagnetic order at 0 K.", "The remaining notes are on the crystal's structure and ground state.", "The magnetic order is undecided, since the states that were compared may fill their orbitals differently."]}, "run_times": {"this_property": ["r²SCAN+U single point, 280 runs (spin-polarised): from 21 s (20 atoms, 256 k-points) to 2.7 min (40 atoms, 128 k-points) on 16 vCPUs, summing to 5.5 h.", "PBEsol+U single point, 4 runs (20 atoms, spin-polarised): from 9 s (24 k-points, light settings) to 15 s (48 k-points) on 4 vCPUs (AMD EPYC), summing to 52 s.", "PBEsol+U single point (20 atoms, 432 k-points, spin-polarised): 58 s on 16 vCPUs (Intel Xeon).", "PBEsol+U search for the lowest filling of the orbitals, 2 runs (20 atoms, 12 k-points, spin-polarised, light settings): 7 s each on 4 vCPUs (AMD EPYC).", "PBEsol+U relaxation, 2 runs (20 atoms, spin-polarised): 28 s (96 k-points, 7 steps) and 31 s (196 k-points, 2 steps) on 16 vCPUs (AMD EPYC).", "PBEsol+U single point with band energies, 2 runs (20 atoms, 432 k-points, spin-polarised): 48 s (bands at 74 k-points) and 2.4 min (bands at 437 k-points) on 16 vCPUs (AMD EPYC).", "phonopy, phonon spectrum and thermal properties from given force constants (10 atoms): 2 s on 4 vCPUs (AMD EPYC).", "phonopy, phonon density of states from given force constants (10 atoms): 1 s on 4 vCPUs (AMD EPYC).", "phonopy, phonon dispersion from given force constants (10 atoms): 2 s on 4 vCPUs (AMD EPYC).", "Together these used 90 vCPU-hours."]}}